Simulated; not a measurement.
{"formula": "K2ZnS2", "space_group": "Ibam", "property": "orbital make-up of the electronic states", "method": {"name": "r²SCAN+rVV10, with Löwdin's projections of the states", "program": "our DFT code", "known_error": "In our tests on 61 crystals, our DFT code and VASP agreed within 0.05 eV on a centre and 1 point on a share nine times in ten, but another choice of orbitals often changes a share by 10 to 60% of itself, and typically moves a centre by 0.1 eV, or by 0.3 for an early metal's d and 0.7 for a metal's p."}, "notes": ["Our DFT code projects the states on free atoms' orbitals, made orthogonal by Löwdin's method, and our own script averages over energy, so counts and shares are approximate.", "A shell's centre is the mean energy of the middle 80% of its filled states, over all its element's atoms, and its marks are the means around their 10% and 90% points. Its count includes its share of the bonds, so a formally empty shell has one too.", "In our tests against measurement (in arXiv:1505.05245 and arXiv:2007.11150), r²SCAN put the d states of Zn and Cd 1.6 to 3.2 eV too high.", "Energies are from the valence-band top, and states are counted down to −17 eV. A shell may have gaps between its marks, so its centre is a mean and needn't be a level. Weight in a distant band can pull a mark far out, and the centre too.", "The shares of the highest filled and the lowest empty state are means over any states that are degenerate with them. Those within 0.3 eV can differ, since a flatter band nearby can outweigh that state.", "The remaining notes are on the crystal's structure and ground state.", "The gap in r²SCAN+rVV10 is typically 20 to 30% too narrow, by our tests."], "caution": "Some of these results are doubtful; see the notes after them.", "values": {"filled_shells": {"K 3p": {"electrons_per_atom": 6.0, "centre_eV": -13.07, "lower_mark_eV": -13.3, "upper_mark_eV": -12.9}, "Zn 3d": {"electrons_per_atom": 10.0, "centre_eV": -5.67, "lower_mark_eV": -5.9, "upper_mark_eV": -5.2}, "S 3p": {"electrons_per_atom": 5.3, "centre_eV": -1.26, "lower_mark_eV": -3.7, "upper_mark_eV": -0.2}}, "shares_within_0.3_eV_of_the_valence_band_top_percent": {"S 3p": 93, "Zn 3d": 4, "the rest": 3}, "shares_within_0.3_eV_of_the_conduction_band_bottom_percent": {"S 3p": 5, "the rest": 94}, "shares_of_the_highest_filled_state_percent": {"S 3p": 92, "Zn 3d": 5, "the rest": 2}, "shares_of_the_lowest_empty_state_percent": {"S 3p": 2, "the rest": 98}}, "structure": {"cell": {"a": 6.643, "b": 12.581, "c": 6.132}, "sites": [["K", "8j", 0.1677, 0.3542, 0], ["Zn", "4a", 0, 0, 0.25], ["S", "8j", 0.1896, 0.1028, 0]], "relaxed_in": "r²SCAN+rVV10", "starting_structure": "a calculated one from the Materials Project"}, "ground_state": {"method": "r²SCAN+rVV10", "program": "our DFT code", "energy_above_hull_meV_per_atom": 0, "magnetic_order": "none"}, "notes_on_the_results": {"notes": ["The highest energy at which K 3p holds most of the states is −12.92 eV, and the next band begins 0.95 eV above that.", "The rest of the states lies in shells that aren't named, such as most elements' outer s, or in no orbital, as between the atoms. At the conduction-band bottom it is so large that the named shells are a poor description. Most metals' empty p shells aren't projected on, so their neighbours' counts and shares take in part of that weight."]}, "run_times": {"this_property": ["Our DFT code, r²SCAN+rVV10 single point with density of states (10 atoms, 5×5×5 k-mesh, 10×10×10 k-mesh for the density of states): 21 s on 16 vCPUs (AMD EPYC)."]}}